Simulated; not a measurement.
{"series": "Wet etching of Zn(OH)(H₂O)₂–SeH, with 3 further water molecules", "what_changes": "the etchant", "about": "These values are gathered from the members' own records, and the series may have further members that aren't given here. A pair of members is compared in the methods that have both. The methods disagree on it if two put it in opposite orders, each by more than any stated margin, and it's otherwise too close to tell if one is within that margin. Signs are counted likewise. A percentage is null where the mean size is within the margin. Agreement between methods doesn't show that they're right.", "quantities": [{"quantity": "the free-energy barrier at 25 °C, in kJ/mol, as the largest rise from the separate reactants, their complex or an intermediate", "methods_and_checks": ["Each cluster is a free molecule, whose name gives the bond that breaks after a dash, or as atoms 1 and 2 of its SMILES, and one step's rate isn't a film's etch rate. The functionals' values are def2-TZVPD single points by PySCF 2.15.1, in SMD water unless another continuum is named, on B3LYP-D4's structures, which a learned potential proposed, and with B3LYP-D4's vibrations. Any CCSD(T) is Psi4 1.11's DLPNO, with MP2's correction to the basis limit and ωB97M-V's solvation. The separate reactants are the cluster alone, and the etchant with its waters, each at 1 mol/L but for water, which is pure. Every method's barrier is along the path whose top is the lowest found by ωB97M-V, though it may start from a minimum beside that path, and every method's highest free energy is on that same path, which needn't be the lowest by the other methods. These calculations missed their check against measurements. ωB97M-V's barriers are 13 kJ/mol (17%) off on average for molecules in water, and order 49 of 53 clearly different pairs rightly, but its differences are about as far off as the measured ones are large. Against films' etch rates it's 27 kJ/mol (30%) off for Si, Ge and their compounds, and 44 (54%) too low for metals' oxides. It orders only 24 of 35 clear pairs of films rightly, and wrongly makes nitride faster than silica in dilute HF, and Ge slower than Si in H₂O₂.", "A metal starts with at most four neighbours here, fewer than it has in many solids, and so may react far more easily than its film. Its levels include its uptake of water, which is taken to be fast, so they aren't like for like with a nonmetal's. It can take up only the case's own few waters, which it shares with any second metal, so it may still have too few.", {"for": ["OH⁻", "H₃O⁺ (hydrolysis)"], "about": "Water's own path also runs in such a bath, so a barrier above water's doesn't mean that this etchant slows the step."}, {"for": ["HCl", "HBr"], "about": "The etchant's parts start together, and the cost of bringing them together from a dilute bath is left out."}, {"for": ["H₂O₂, as an oxidant"], "about": "In our oxidations by peroxides, ωB97M-V is on average 14 kJ/mol (about 12% of the barrier) above CCSD(T) at 100 highest saddles whose O–O is over 1.7 Å, by up to 49, but on average level with it at 292 shorter ones. So a barrier with a long O–O is probably too high, and its choice between two mechanisms with unlike O–O lengths is unreliable."}, {"for": ["H₂O₂, as an oxidant", "Br₂, as an oxidant"], "about": "The products' complex is the lowest oxidised form that was found, which may lie further steps beyond the last saddle."}], "members": [{"member": "water", "note": "Hydrolysis.", "ωB97M-V": 50.5, "PBE0-D3(BJ)": 57.4, "r²SCAN-D4": 51.2, "LC-ωPBE-D3(BJ)": 53.4, "ωB97M-V in C-PCM": 60.4}, {"member": "OH⁻", "note": "Hydrolysis.", "ωB97M-V": 41.0, "PBE0-D3(BJ)": 46.8, "r²SCAN-D4": 44.7, "LC-ωPBE-D3(BJ)": 45.5, "ωB97M-V in C-PCM": 41.1}, {"member": "H₃O⁺ (hydrolysis)", "note": "Hydrolysis.", "ωB97M-V": 46.3, "PBE0-D3(BJ)": 54.8, "r²SCAN-D4": 47.7, "LC-ωPBE-D3(BJ)": 51.3, "ωB97M-V in C-PCM": 50.8}, {"member": "HF", "note": "Binding first.", "ωB97M-V": 58.9, "PBE0-D3(BJ)": 59.1, "r²SCAN-D4": 59.8, "LC-ωPBE-D3(BJ)": 60.6, "ωB97M-V in C-PCM": 63.6}, {"member": "H₃PO₄", "note": "Binding first.", "ωB97M-V": 47.1, "PBE0-D3(BJ)": 57.8, "r²SCAN-D4": 48.9, "LC-ωPBE-D3(BJ)": 55.0, "ωB97M-V in C-PCM": 46.7}, {"member": "HCl", "note": "Binding first. Its zero leaves out the coming together of Cl⁻ and H₃O⁺ from a dilute bath, whose free energy is +22 kJ/mol by ωB97M-V at 1 mol/L, from three waters round each.", "ωB97M-V": 56.0, "PBE0-D3(BJ)": 57.2, "r²SCAN-D4": 55.7, "LC-ωPBE-D3(BJ)": 57.0, "ωB97M-V in C-PCM": 59.2}, {"member": "HBr", "note": "Binding first. Its zero leaves out the coming together of Br⁻ and H₃O⁺ from a dilute bath, whose free energy is +25 kJ/mol by ωB97M-V at 1 mol/L, from three waters round each.", "ωB97M-V": 48.3, "PBE0-D3(BJ)": 60.6, "r²SCAN-D4": 52.9, "LC-ωPBE-D3(BJ)": 56.6, "ωB97M-V in C-PCM": 46.3}, {"member": "H₂O₂, as an oxidant", "note": "Oxidation in several steps.", "ωB97M-V": 116.9, "PBE0-D3(BJ)": 103.0, "r²SCAN-D4": 63.4, "LC-ωPBE-D3(BJ)": 142.3, "ωB97M-V in C-PCM": 120.9}, {"member": "Br₂, as an oxidant", "note": "Oxidation in several steps. Its record lists a doubt.", "ωB97M-V": 11.3, "r²SCAN-D4": 24.5, "LC-ωPBE-D3(BJ)": 8.4}]}, {"quantity": "the path's highest free energy above the separate reactants at 25 °C, in kJ/mol", "methods_and_checks": ["Each cluster is a free molecule, whose name gives the bond that breaks after a dash, or as atoms 1 and 2 of its SMILES, and one step's rate isn't a film's etch rate. The functionals' values are def2-TZVPD single points by PySCF 2.15.1, in SMD water unless another continuum is named, on B3LYP-D4's structures, which a learned potential proposed, and with B3LYP-D4's vibrations. Any CCSD(T) is Psi4 1.11's DLPNO, with MP2's correction to the basis limit and ωB97M-V's solvation. The separate reactants are the cluster alone, and the etchant with its waters, each at 1 mol/L but for water, which is pure. Every method's barrier is along the path whose top is the lowest found by ωB97M-V, though it may start from a minimum beside that path, and every method's highest free energy is on that same path, which needn't be the lowest by the other methods. These calculations missed their check against measurements. ωB97M-V's barriers are 13 kJ/mol (17%) off on average for molecules in water, and order 49 of 53 clearly different pairs rightly, but its differences are about as far off as the measured ones are large. Against films' etch rates it's 27 kJ/mol (30%) off for Si, Ge and their compounds, and 44 (54%) too low for metals' oxides. It orders only 24 of 35 clear pairs of films rightly, and wrongly makes nitride faster than silica in dilute HF, and Ge slower than Si in H₂O₂.", "A metal starts with at most four neighbours here, fewer than it has in many solids, and so may react far more easily than its film. Its levels include its uptake of water, which is taken to be fast, so they aren't like for like with a nonmetal's. It can take up only the case's own few waters, which it shares with any second metal, so it may still have too few.", {"for": ["OH⁻", "H₃O⁺ (hydrolysis)"], "about": "Water's own path also runs in such a bath, so a barrier above water's doesn't mean that this etchant slows the step."}, {"for": ["HCl", "HBr"], "about": "The etchant's parts start together, and the cost of bringing them together from a dilute bath is left out."}, {"for": ["H₂O₂, as an oxidant"], "about": "In our oxidations by peroxides, ωB97M-V is on average 14 kJ/mol (about 12% of the barrier) above CCSD(T) at 100 highest saddles whose O–O is over 1.7 Å, by up to 49, but on average level with it at 292 shorter ones. So a barrier with a long O–O is probably too high, and its choice between two mechanisms with unlike O–O lengths is unreliable."}, {"for": ["H₂O₂, as an oxidant", "Br₂, as an oxidant"], "about": "The products' complex is the lowest oxidised form that was found, which may lie further steps beyond the last saddle."}], "members": [{"member": "water", "ωB97M-V": 42.5, "PBE0-D3(BJ)": 39.9, "r²SCAN-D4": 31.8, "LC-ωPBE-D3(BJ)": 44.7, "ωB97M-V in C-PCM": 37.6}, {"member": "OH⁻", "ωB97M-V": 12.5, "PBE0-D3(BJ)": 12.5, "r²SCAN-D4": 5.1, "LC-ωPBE-D3(BJ)": 20.5, "ωB97M-V in C-PCM": -9.4}, {"member": "H₃O⁺ (hydrolysis)", "ωB97M-V": 1.8, "PBE0-D3(BJ)": 8.0, "r²SCAN-D4": 2.4, "LC-ωPBE-D3(BJ)": 13.6, "ωB97M-V in C-PCM": -4.4}, {"member": "HF", "ωB97M-V": 18.2, "PBE0-D3(BJ)": 15.8, "r²SCAN-D4": 14.1, "LC-ωPBE-D3(BJ)": 23.4, "ωB97M-V in C-PCM": 14.2}, {"member": "H₃PO₄", "ωB97M-V": -6.4, "PBE0-D3(BJ)": -6.9, "r²SCAN-D4": -12.7, "LC-ωPBE-D3(BJ)": -0.9, "ωB97M-V in C-PCM": -16.9}, {"member": "HCl", "ωB97M-V": -24.8, "PBE0-D3(BJ)": -24.0, "LC-ωPBE-D3(BJ)": -19.5, "ωB97M-V in C-PCM": -33.0}, {"member": "HBr", "ωB97M-V": -29.5, "PBE0-D3(BJ)": -18.9, "r²SCAN-D4": -21.3, "LC-ωPBE-D3(BJ)": -18.0, "ωB97M-V in C-PCM": -42.6}, {"member": "H₂O₂, as an oxidant", "ωB97M-V": 112.5, "PBE0-D3(BJ)": 88.5, "r²SCAN-D4": 44.2, "LC-ωPBE-D3(BJ)": 139.0, "ωB97M-V in C-PCM": 101.9}, {"member": "Br₂, as an oxidant", "ωB97M-V": 11.3, "PBE0-D3(BJ)": 1.2, "r²SCAN-D4": 0.3, "LC-ωPBE-D3(BJ)": 8.4, "ωB97M-V in C-PCM": -4.3}]}, {"quantity": "the free energy of the whole reaction with the neutral reagent, between separate molecules with no explicit water at 25 °C, in kJ/mol", "methods_and_checks": ["Each cluster is a free molecule, whose name gives the bond that breaks after a dash, or as atoms 1 and 2 of its SMILES, and one step's rate isn't a film's etch rate. The functionals' values are def2-TZVPD single points by PySCF 2.15.1, in SMD water unless another continuum is named, on B3LYP-D4's structures, which a learned potential proposed, and with B3LYP-D4's vibrations. Any CCSD(T) is Psi4 1.11's DLPNO, with MP2's correction to the basis limit and ωB97M-V's solvation. The separate reactants are the cluster alone, and the etchant with its waters, each at 1 mol/L but for water, which is pure.", "Against eight measured equilibria, ωB97M-V's net reactions are 28 kJ/mol (109%) too favourable for the four in which HF replaces a borate's OH, and 6 (47%) off on average for the rest.", {"for": ["HF"], "about": "Against the NBS tables (Wagman et al., J. Phys. Chem. Ref. Data 11, Suppl. 2, 1982), ωB97M-V in SMD hydrates a lone HF 14 kJ/mol (43%) too weakly, and a water 4 kJ/mol (16%) too strongly, which by itself makes the side with HF too high."}], "members": [{"member": "water", "ωB97M-V": 62.9, "PBE0-D3(BJ)": 70.3, "r²SCAN-D4": 62.8, "LC-ωPBE-D3(BJ)": 65.1, "CCSD(T)": 62.0, "ωB97M-V in C-PCM": 69.5}, {"member": "HF", "ωB97M-V": 9.9, "PBE0-D3(BJ)": 18.1, "r²SCAN-D4": 9.6, "LC-ωPBE-D3(BJ)": 10.2, "CCSD(T)": 12.4, "ωB97M-V in C-PCM": 14.7}, {"member": "H₃PO₄", "note": "The form of O=P(O)(O)[O][Zn]([OH])(<-[OH2])<-[OH2] that is used has O(P) and OH₂(Zn) in place of the named form's OH(P) and OH(Zn), since none was found that is clearly lower by ωB97M-V.", "ωB97M-V": -8.6, "PBE0-D3(BJ)": -6.0, "r²SCAN-D4": -9.5, "LC-ωPBE-D3(BJ)": -11.6, "CCSD(T)": -7.6, "ωB97M-V in C-PCM": 11.9}, {"member": "HCl", "ωB97M-V": -42.9, "PBE0-D3(BJ)": -38.8, "r²SCAN-D4": -41.9, "LC-ωPBE-D3(BJ)": -39.9, "CCSD(T)": -40.6, "ωB97M-V in C-PCM": -39.8}, {"member": "HBr", "ωB97M-V": -57.0, "PBE0-D3(BJ)": -53.9, "r²SCAN-D4": -55.3, "LC-ωPBE-D3(BJ)": -54.2, "CCSD(T)": -55.0, "ωB97M-V in C-PCM": -53.6}, {"member": "H₂O₂, as an oxidant", "ωB97M-V": -152.0, "PBE0-D3(BJ)": -144.6, "r²SCAN-D4": -150.2, "LC-ωPBE-D3(BJ)": -150.1, "CCSD(T)": -161.6, "ωB97M-V in C-PCM": -141.1}, {"member": "Br₂, as an oxidant", "ωB97M-V": -122.8, "PBE0-D3(BJ)": -119.5, "r²SCAN-D4": -120.7, "LC-ωPBE-D3(BJ)": -120.6, "CCSD(T)": -119.8, "ωB97M-V in C-PCM": -115.6}], "agreement": {"margin": 4.0, "all methods": {"on_each_member's_sign": {"agree": 6, "disagree": 1}, "on_each_pair's_order": {"agree": 20, "disagree": 0, "too_close_to_tell": 1}}, "PBE0-D3(BJ) against ωB97M-V": {"on_each_member's_sign": {"agree": 7, "disagree": 0}, "on_each_pair's_order": {"disagree": 0}, "mean_difference": 5.16, "mean_absolute_difference_as_percent_of_the_mean_size": 7.9}, "r²SCAN-D4 against ωB97M-V": {"on_each_member's_sign": {"agree": 7, "disagree": 0}, "on_each_pair's_order": {"disagree": 0}, "mean_difference": 0.757, "mean_absolute_difference_as_percent_of_the_mean_size": 1.7, "mean_absolute_difference_in_changes_between_members_as_percent_of_their_mean_size": 1.6}, "LC-ωPBE-D3(BJ) against ωB97M-V": {"on_each_member's_sign": {"agree": 7, "disagree": 0}, "on_each_pair's_order": {"disagree": 0}, "mean_difference": 1.34, "mean_absolute_difference_as_percent_of_the_mean_size": 3.4, "mean_absolute_difference_in_changes_between_members_as_percent_of_their_mean_size": 2.4}, "CCSD(T) against ωB97M-V": {"on_each_member's_sign": {"agree": 7, "disagree": 0}, "on_each_pair's_order": {"disagree": 0}, "mean_difference": 0.0429, "mean_absolute_difference_as_percent_of_the_mean_size": 4.7, "mean_absolute_difference_in_changes_between_members_as_percent_of_their_mean_size": 4.8}, "ωB97M-V in C-PCM against ωB97M-V": {"on_each_member's_sign": {"agree": 6, "disagree": 1}, "on_each_pair's_order": {"agree": 20, "disagree": 0, "too_close_to_tell": 1}, "mean_difference": 8.07, "mean_absolute_difference_as_percent_of_the_mean_size": 12.4, "mean_absolute_difference_in_changes_between_members_as_percent_of_their_mean_size": 7.3}}}]}